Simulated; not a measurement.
{"formula": "CaAg2O4", "space_group": "I4_1/a", "property": "point defect", "of": {"defect": "Ag vacancy"}, "method": {"name": "r²SCAN supercell at one k-point, searched from several starting structures in PBEsol, corrected for its size, and set against HSE06's band edges", "program": "VASP 6.6.1, with our DFT code for the band edges and the permittivity, and pydefect 0.10.1 for the correction"}, "notes": ["Charges from +3 to −3 were calculated, in a supercell of 70 atoms whose images lie 10.1 Å apart. There, at one mean-value k-point, away from Γ, VASP relaxed 46 defect structures with PBEsol, and then, with r²SCAN, the best at each charge that the defect held. A relaxation stops, often at its first step in the second functional, once it is predicted to gain under 4 meV more in the first or 8 meV in the second, and that gain is counted. One that runs out of steps may have up to 50 meV left. The size correction (after Kumagai and Oba) uses a static permittivity of 10.5 to 13.5 by axis.", "At a charge of −1 or above, the vacancy's holes can bond the anions around it in many ways. So further starting structures brought those anions together, or moved one towards the empty site. The most promising new structures, if any, were also relaxed in r²SCAN, and count where it finds them clearly lower. A still lower one isn't ruled out.", "The remaining notes are on the crystal's structure and ground state.", "In our tests on oxides and fluorides of Cu or Ag that is beyond divalent, the gap in r²SCAN was typically 45 to 65% narrower than HSE06's, which may itself be too wide."], "caution": "Some of these results are doubtful; see the notes after them.", "values": {"host_band_gap_eV": 2.48, "stable_charges": [3, 2, 1, 0, -1], "transition_levels": [{"charges": "+3/+2", "above_valence_band_eV": 0.41, "below_conduction_band_eV": 2.07}, {"charges": "+2/+1", "above_valence_band_eV": 1.19, "below_conduction_band_eV": 1.3}, {"charges": "+1/0", "above_valence_band_eV": 1.76, "below_conduction_band_eV": 0.72}, {"charges": "0/-1", "above_valence_band_eV": 1.98, "below_conduction_band_eV": 0.5}], "formation_energy_with_fermi_level_at_valence_band_top_eV": {"+3": 0.22, "+2": 0.64, "+1": 1.82, "0": 3.58, "-1": 5.56, "-2": 8.48, "-3": 11.16}, "formation_energy_with_fermi_level_in_mid_gap_eV": 3.06, "growth_for_these_energies": {"chemical_potentials_from_elements_at_0_K_eV": {"Ag": -0.04}, "in_equilibrium_with": ["solid CaAgO₂ (structure by analogy)", "solid Ag₃O from the Materials Project"]}, "unpaired_electrons": {"+3": 0, "+2": 1, "+1": 0, "0": 1, "-1": 0}, "capture_of_a_carrier": {"charge_before": 2, "captures": "electron", "zero_phonon_line_eV": 1.3, "relaxation_energy_eV": 0.64, "mean_phonon_energy_meV": 22, "huang_rhys_factor": 29.7, "classical_barrier_to_nonradiative_capture_eV": 0.17, "emission_peak_if_radiative_eV": 0.66, "emission_width_at_300_K_eV": 0.44}}, "structure": {"origin_choice": 2, "cell": {"a": 5.939, "c": 10.056}, "sites": [["Ag", "8c", 0, 0, 0], ["Ca", "4b", 0, 0.25, 0.625], ["O", "16f", 0.1488, 0.0456, 0.8233]], "relaxed_in": "r²SCAN", "starting_structure": "a calculated one from the Materials Project"}, "ground_state": {"method": "r²SCAN", "program": "our DFT code", "energy_above_hull_meV_per_atom": 0, "magnetic_order": "none"}, "notes_on_the_results": {"notes": ["Aligned by the mean electrostatic potential, HSE06's valence-band top lies 0.92 eV below r²SCAN's, and its conduction-band bottom 0.26 eV above r²SCAN's, whose gap is 1.30 eV with the supercell's settings. Unless it is said below, a deep level stays put while those edges move, so its depth changes by that edge's shift.", "At a charge of −1, one O atom nearby moves 1.2 Å towards the site, and then has 1 O at 1.43 Å. At a charge of 0, with one unpaired electron and 82% of the atoms' spin on two O, one O atom nearby moves 1.2 Å towards the site, and then has 1 O at 1.43 Å. At a charge of +1, its 4 nearest O (at first 2.00 Å away) move by up to 0.5 Å inwards, and 4 atoms have between them formed 2 O–O bonds of 1.45 Å. At a charge of +2, with one unpaired electron and 87% of the atoms' spin on four O, one O atom nearby moves 1.0 Å, and then has 1 O at 1.38 Å, while 3 other O atoms move 0.6 to 1.0 Å, and 4 atoms have between them formed 2 O–O bonds of 1.38 Å. At a charge of +3, one O atom nearby moves 1.1 Å towards the site, and then has 1 O at 1.32 Å, while 3 other O atoms move 0.8 to 1.0 Å towards the site, and 4 atoms have between them formed 2 O–O bonds of 1.32 Å.", "At a charge of −3 it or the atoms near it can rearrange, but the best such structure that was found misses being stable by 0.64 eV where it comes nearest: its 4 nearest O (at first 2.00 Å away) move about 0.2 Å outwards.", "By these energies the crystal can't form from O₂ at 1000 K and 1 bar (−1.10 eV for O), so the growth that needs the least of that gas is taken, whether or not it is the best.", "At a charge of +2 the defect can capture an electron from the conduction-band bottom, which frees 1.30 eV. The atoms then move, by 3.5 amu^½ Å in mass-weighted distance, and give 0.64 eV to phonons, so the emission peaks at 0.66 eV. Of that relaxation, 0.12 eV is the correction for the cell's size, mostly for the ions' polarisation beyond it. The motion and its forces are only those within the cell. By the forces that set off that motion, the phonons' mean energy is 22 meV, and so the Huang–Rhys factor is 30. That makes the band 0.28 eV wide at half its height in the cold, and 0.44 eV at 300 K. The two states' parabolas cross 0.17 eV up, which is the classical barrier to capture without light. Any error in HSE06's gap passes into these energies. Stiff modes rule the phonons' mean energy, so the Huang–Rhys factor is a lower bound. In our tests in GaN, this method's emission peaks were 0.15 to 0.9 eV too low.", "The size correction reaches 2.2 eV, so the energy at a charge of −3 is less sure. The level (+3/+2) lies inside r²SCAN's own valence band, and would leave the gap if it moved with that edge to HSE06's. The charge 0 is stable by only 0.11 eV, which is within this method's error, so it may not be stable at all. Only the nearest neighbours are listed, so longer bonds may be left out. HSE06 often makes so wide a gap too narrow, by a few tenths of an eV or, in the widest, by over 2 eV, so levels may lie further from one edge or both than is given, and one just inside the true gap may be missed. The edges' error also passes into the formation energies of charged states, and of those with a shallow or localised carrier.", "The remaining notes are on the crystal's structure and ground state.", "Learned potentials relaxed some other structures of this formula and put them higher, and DFT didn't calculate them, so one may still be lower."], "on_the_method": {"known_error": "This sort of defect wasn't checked systematically, but donors' levels deeper than 0.1 eV were 0.4 eV from measured ones on average, and anion vacancies' 0.6 eV; formation energies were 0.5 eV off for Schottky and Frenkel pairs, nearly all in halides, and a like calculation of neutral oxygen vacancies was 0.8 eV off."}}, "run_times": {"this_property": ["Our DFT code, r²SCAN single point (14 atoms, 4×4×4 k-mesh): 6 s on 4 vCPUs (Intel Xeon Platinum 8488C).", "Our DFT code, HSE06 single point with band energies (14 atoms, 5×5×5 k-mesh, bands at 2 k-points): 89 s on 16 vCPUs (Intel Xeon).", "Our DFT code, r²SCAN single point with band energies (14 atoms, 5×5×5 k-mesh, bands at 4 k-points): 15 s on 4 vCPUs (Intel Xeon).", "Our DFT code, r²SCAN DFPT Γ-point phonons, permittivity and Born charges with their ground state (14 atoms, 128 k-points, further k-points of its own for the field's response): 41 s on 16 vCPUs (AMD EPYC).", "pydefect, finite-size charge corrections, 63 runs: 1 to 3 s each on 4 vCPUs, summing to 2.4 min.", "Its runs, timed or not, include those on the perfect crystal, and any on an element, but not those behind its hull of competing phases."]}}